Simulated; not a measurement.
{"formula": "YbAlPO", "space_group": "Pmc2_1", "property": "electric field gradients and quadrupole couplings", "method": {"name": "r²SCAN", "program": "dft", "known_error": "In our tests on 74 crystals, 83 quadrupole couplings of various elements lay typically 10% from the measured ones, and within 25% four times in five, though small ones can be far off."}, "notes": ["The gradients are for atoms at rest. Vzz is the tensor's principal value of largest size. A coupling is the size of eQVzz/h, for the isotope's tabulated quadrupole moment Q (Stone, IAEA, INDC(NDS)-0833, 2021).", "Spin–orbit coupling is left out, which can move the gradients at and beside Yb. In our tests it moved some heavy elements' by next to nothing, and Bi's in Bi₂Se₃ by over half.", "The remaining notes are on the crystal's structure and ground state.", "r²SCAN binds trivalent Yb too weakly, by about 0.6 eV for each Yb atom beyond its usual error, and divalent YbCl₂ by 0.4, in our tests against measurement.", "r²SCAN puts ytterbium's filled 4f states too high, so the real gap may be much wider than r²SCAN's.", "With spin–orbit coupling a gap in r²SCAN is usually too narrow, so it needn't be nearer the real one than the gap without."], "caution": "Some of these results are doubtful; see the notes after them.", "structure": {"cell": {"a": 4.009, "b": 6.641, "c": 5.594}, "sites": [["Yb", "2a", 0, 0.2114, 0], ["Al", "2b", 0.5, 0.3789, 0.4015], ["P", "2a", 0, 0.2153, 0.5032], ["O", "2b", 0.5, 0.3872, 0.0697]], "relaxed_in": "r²SCAN", "starting_structure": "a calculated one from the Open Quantum Materials Database"}, "values": {"sites": {"Yb": {"Vzz_1e21_V_per_m2": null}, "Al": {"Vzz_1e21_V_per_m2": 1.74, "asymmetry": 0.38, "Vzz_axis": "at 69° to its shortest bond (to O)", "isotope": "27Al", "quadrupole_coupling_size_MHz": 6.15, "highest_NQR_line_MHz": 1.8}, "P": {"Vzz_1e21_V_per_m2": 3.97, "asymmetry": 0.97}, "O": {"Vzz_1e21_V_per_m2": 3.9, "asymmetry": 0.7, "isotope": "17O", "quadrupole_coupling_size_MHz": 2.41, "highest_NQR_line_MHz": 0.67}}}, "ground_state": {"method": "r²SCAN", "program": "dft", "energy_above_hull_meV_per_atom": 125, "magnetic_order": "none"}, "notes_on_the_results": {"notes": ["In 10²¹ V/m², Vzz comes out as −13.6 (asymmetry 0.12) at Yb. That isn't given as a value, since the f shell may be partly filled, and this calculation can't be relied on for which of its orbitals are filled.", "By Löwdin's projections, Al's p orbital along the axis of Vzz holds 0.44 electrons, and the two across it 0.52 each on average. These counts move charge from anions to cations, so they compare only between sites with like neighbours, and to about 0.03 electron. In our tests an imbalance of under 0.2 electron followed the gradient poorly.", "Where the asymmetry is near 1, Vzz's sign and axis say little.", "The remaining notes are on the crystal's structure and ground state.", "Spin–orbit coupling takes the ground state's density of states at the Fermi level from 0.00 to 1.21 per eV per atom."]}, "run_times": {"this_property": ["r²SCAN single point with electric field gradients (8 atoms, 240 k-points): 18 s on 4 vCPUs (AMD EPYC).", "r²SCAN single point (8 atoms, 240 k-points): 25 s on 4 vCPUs (Intel Xeon).", "Together these used 2.9 vCPU-minutes."]}}